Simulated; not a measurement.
{"formula": "ScCuAl2", "space_group": "Cmcm", "property": "optical response and colour of a metal", "method": {"name": "r²SCAN", "program": "dft", "known_error": "In our tests on 21 metals, its reflectance near 633 nm missed the measured one by 4 percentage points in the median, but by 19 to 28 in copper, TiN and AuAl₂, and in an earlier test by 38 in VN."}, "notes": ["The spectrum is that of independent particles, without local fields or spin–orbit coupling. The free electrons' damping isn't calculated, but taken as 0.1 eV. The transitions between bands are smeared by 0.1 eV, and their lifetimes, which would smooth peaks and dips, are left out.", "A reflectance is a flat surface's at normal incidence, and the colour is that of its mirror reflection in daylight. They and ε are means over polarisations. The film is free-standing and has that mean ε, and the sunlight is AM1.5G. The sphere is far smaller than the wavelength, and a value for a range is a mean over photon energy.", "r²SCAN puts the filled d bands of Cu too high, so any transitions from them begin too low, in a true metal by some tenths of an eV.", "The lowest plasmon is taken as the first energy at which ε₁ rises through zero with an ε₂ under 2, or under 5 if that zero is sharp. The strongest peak of energy loss can lie far higher. Over 8 eV ε₁ often grazes zero, so the plasmon can be many eV wide, and another zero could have counted. Its energy hasn't been tested against measurement."], "values": {"unscreened_plasma_energy_of_free_electrons_eV": 3.31, "least_unscreened_plasma_energy_over_polarisations_eV": 2.85, "polarisation_of_plasmon_and_onset": "along b", "lowest_plasmon_eV": 15.07, "interband_onset_eV": null, "reflectance_percent": {"450 nm": 53, "550 nm": 56, "633 nm": 58, "650 nm": 58}, "permittivity_at_633_nm": {"ε1": -0.95, "ε2": 26}, "interband_ε2": {"0.5 eV": 33, "0.75 eV": 31, "1 eV": 41, "1.25 eV": 36, "1.5 eV": 32, "2 eV": 25, "3 eV": 15, "5 eV": 12}, "plasmonic_quality_−ε1/ε2_at_633_nm": 0.04, "colour_CIELAB": {"L*": 80, "a*": 1, "b*": 3, "C*": 3}, "sunlight_absorbed_by_an_opaque_piece_percent": 42, "daylight_through_a_10_nm_film_percent": 20, "width_of_hyperbolic_range_eV": 0.0, "absorption_of_a_small_sphere_in_water_um2_per_um3": {"400 to 700 nm": 14, "700 to 1350 nm": 4.0}, "mean_interband_ε2_from_800_to_2500_nm": 35}, "structure": {"cell": {"a": 4.072, "b": 9.644, "c": 6.627}, "sites": [["Sc", "4c", 0, 0.0714, 0.25], ["Cu", "4c", 0, 0.7895, 0.25], ["Al", "8f", 0, 0.3617, 0.0513]], "relaxed_in": "r²SCAN", "starting_structure": "a calculated one from the Alexandria database"}, "ground_state": {"method": "r²SCAN", "program": "dft", "energy_above_hull_meV_per_atom": 0, "magnetic_order": "none"}, "notes_on_the_results": {"notes": ["The free electrons' plasma energy is 3.31 eV (3.3 along a, 3.8 along b and 2.8 along c). The plasmon is given for light polarised along b, where the crystal conducts best. That polarisation's ε₁ first rises through zero at 0.65 eV, but with an ε₂ of 29 that is too damped to count as a plasmon. The lowest zero that is sharp, or has little loss, is the plasmon at 15.07 eV.", "Up to 8 eV, the mean ε₂ of the transitions between bands has a local peak of 40 at 1.0 eV. For light polarised along b, the ε₂ of the transitions between bands is already over 1 at 0.3 eV, the lowest energy that is looked at, so no onset is given. A clear window, in which it stays under 1 just above the plasmon, is looked for only where the plasmon lies under 5 eV.", "At 633 nm, by axis, ε is 0.03 + 21i along a, −4.4 + 28i along b and 1.6 + 29i along c. Depending on the polarisation, it reflects 55% along a, 62% along b and 58% along c, a contrast of 7 points.", "The absorption of a small sphere of it in water has no strong, clear peak between 0.5 and 5 eV, but rises to 42 μm² per μm³ by 5 eV. The sphere's plasmon needs ε₁ near −3.5 and a small ε₂.", "From 2.13 eV to 5.06 eV, ε₁ is negative for one polarisation and positive for another, and that is the widest of several such stretches. But to count as hyperbolic it has to be larger in size than ε₂ in both, and no such range is 0.05 eV wide. Within that stretch it comes nearest at 2.76 eV, where ε is 5.3 + 15i along a, −6.7 + 11i along b and −2.8 + 18i along c."]}, "run_times": {"this_property": ["r²SCAN single point with independent-particle optics (8 atoms, 540 k-points, 270-point k-mesh for the optics, 88 bands, k·p interpolation between the k-points): 71 s on 4 vCPUs (AMD EPYC)."]}}